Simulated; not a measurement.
{"formula": "SiS2", "space_group": "P2_1/c", "property": "infrared spectrum", "method": {"name": "r²SCAN, from the harmonic vibrations at Γ and the Born charges", "program": "dft", "known_error": "In our tests of r²SCAN on 200 measured infrared and Raman lines of 41 crystals, half of the frequencies were within 1.6% and nine in ten within 7%, soft ones worst, but no intensity was compared with a measurement."}, "notes": ["By symmetry, the optical modes are 27Ag + 27Bg, seen in Raman spectra alone; and 26Au + 25Bu, seen in infrared spectra alone.", "Only a few kinds of bond are examined in naming a mode's motion, so it may also stretch others.", "The lines are at their harmonic, transverse frequencies. Stability away from Γ wasn't calculated. Intensities are areas, averaged over directions and for a mole of the formula as it's written. A relative one has the largest as 100, and is null where symmetry forbids the line. Brackets give the direction of the field that is absorbed. Only the main shares of the kinetic energy are given.", "The remaining notes are on the crystal's structure and ground state.", "The gap in r²SCAN is typically 20 to 30% too narrow, by our tests."], "caution": "The crystal's structure or ground state is in some doubt; see the notes after the results.", "values": {"infrared_active_lines": 51, "strongest_line_cm-1": 462, "its_intensity_km_per_mol": 338, "total_intensity_km_per_mol": 1219, "highest_polar_longitudinal_frequency_cm-1": 626, "lines": [{"frequency_cm-1": 49, "symmetry": "Au (∥ b)", "relative_intensity": 0, "raman_active": false, "kinetic_energy": "S 73%, Si 27%"}, {"frequency_cm-1": 65, "symmetry": "Bg", "relative_intensity": null, "raman_active": true, "kinetic_energy": "S 75%, Si 25%"}, {"frequency_cm-1": 66, "symmetry": "Bu (⊥ b)", "relative_intensity": 0, "raman_active": false, "kinetic_energy": "S 75%, Si 25%"}, {"frequency_cm-1": 70, "symmetry": "Ag", "relative_intensity": null, "raman_active": true, "kinetic_energy": "S 73%, Si 27%"}, {"frequency_cm-1": 76, "symmetry": "Bg", "relative_intensity": null, "raman_active": true, "kinetic_energy": "S 76%, Si 24%"}, {"frequency_cm-1": 82, "symmetry": "Au (∥ b)", "relative_intensity": 0, "raman_active": false, "kinetic_energy": "S 84%, Si 16%"}, {"frequency_cm-1": 87, "symmetry": "Ag", "relative_intensity": null, "raman_active": true, "kinetic_energy": "S 81%, Si 19%"}, {"frequency_cm-1": 91, "symmetry": "Bu (⊥ b)", "relative_intensity": 0, "raman_active": false, "kinetic_energy": "S 89%"}, {"frequency_cm-1": 96, "symmetry": "Au (∥ b)", "relative_intensity": 0, "raman_active": false, "kinetic_energy": "S 79%, Si 21%"}, {"frequency_cm-1": 99, "symmetry": "Bg", "relative_intensity": null, "raman_active": true, "kinetic_energy": "S 76%, Si 24%"}, {"frequency_cm-1": 102, "symmetry": "Au (∥ b)", "relative_intensity": 0, "raman_active": false, "kinetic_energy": "S 75%, Si 25%"}, {"frequency_cm-1": 102, "symmetry": "Ag", "relative_intensity": null, "raman_active": true, "kinetic_energy": "S 80%, Si 20%"}, {"frequency_cm-1": 102, "symmetry": "Bu (⊥ b)", "relative_intensity": 0, "raman_active": false, "kinetic_energy": "S 87%"}, {"frequency_cm-1": 110, "symmetry": "Ag", "relative_intensity": null, "raman_active": true, "kinetic_energy": "S 80%, Si 20%"}, {"frequency_cm-1": 115, "symmetry": "Bg", "relative_intensity": null, "raman_active": true, "kinetic_energy": "S 94%"}, {"frequency_cm-1": 119, "symmetry": "Ag", "relative_intensity": null, "raman_active": true, "kinetic_energy": "S 83%, Si 17%"}, {"frequency_cm-1": 119, "symmetry": "Au (∥ b)", "relative_intensity": 0, "raman_active": false, "kinetic_energy": "S 84%, Si 16%"}, {"frequency_cm-1": 119, "symmetry": "Bg", "relative_intensity": null, "raman_active": true, "kinetic_energy": "S 79%, Si 21%"}, {"frequency_cm-1": 124, "symmetry": "Ag", "relative_intensity": null, "raman_active": true, "kinetic_energy": "S 73%, Si 27%"}, {"frequency_cm-1": 125, "symmetry": "Bg", "relative_intensity": null, "raman_active": true, "kinetic_energy": "S 80%, Si 20%"}, {"frequency_cm-1": 128, "symmetry": "Bu (⊥ b)", "relative_intensity": 0, "raman_active": false, "kinetic_energy": "S 77%, Si 23%"}, {"frequency_cm-1": 131, "symmetry": "Bg", "relative_intensity": null, "raman_active": true, "kinetic_energy": "S 89%"}, {"frequency_cm-1": 132, "symmetry": "Au (∥ b)", "relative_intensity": 0, "raman_active": false, "kinetic_energy": "S 76%, Si 24%"}, {"frequency_cm-1": 135, "symmetry": "Ag", "relative_intensity": null, "raman_active": true, "kinetic_energy": "S 96%"}, {"frequency_cm-1": 142, "symmetry": "Au (∥ b)", "relative_intensity": 0, "raman_active": false, "kinetic_energy": "S 80%, Si 20%"}, {"frequency_cm-1": 146, "symmetry": "Bu (⊥ b)", "relative_intensity": 0, "raman_active": false, "kinetic_energy": "S 73%, Si 27%"}, {"frequency_cm-1": 152, "symmetry": "Ag", "relative_intensity": null, "raman_active": true, "kinetic_energy": "S 88%"}, {"frequency_cm-1": 152, "symmetry": "Bg", "relative_intensity": null, "raman_active": true, "kinetic_energy": "S 83%, Si 17%"}, {"frequency_cm-1": 153, "symmetry": "Bu (⊥ b)", "relative_intensity": 0, "raman_active": false, "kinetic_energy": "S 85%"}, {"frequency_cm-1": 158, "symmetry": "Au (∥ b)", "relative_intensity": 0, "raman_active": false, "kinetic_energy": "S 74%, Si 26%"}, {"frequency_cm-1": 162, "symmetry": "Bu (⊥ b)", "relative_intensity": 0, "raman_active": false, "kinetic_energy": "S 80%, Si 20%"}, {"frequency_cm-1": 167, "symmetry": "Au (∥ b)", "relative_intensity": 0, "raman_active": false, "kinetic_energy": "S 84%, Si 16%"}, {"frequency_cm-1": 170, "symmetry": "Ag", "relative_intensity": null, "raman_active": true, "kinetic_energy": "S 77%, Si 23%"}, {"frequency_cm-1": 172, "symmetry": "Bg", "relative_intensity": null, "raman_active": true, "kinetic_energy": "S 79%, Si 21%"}, {"frequency_cm-1": 174, "symmetry": "Ag", "relative_intensity": null, "raman_active": true, "kinetic_energy": "S 70%, Si 30%"}, {"frequency_cm-1": 176, "symmetry": "Bu (⊥ b)", "relative_intensity": 0, "raman_active": false, "kinetic_energy": "S 77%, Si 23%"}, {"frequency_cm-1": 188, "symmetry": "Bu (⊥ b)", "relative_intensity": 1, "raman_active": false, "kinetic_energy": "S 84%, Si 16%"}, {"frequency_cm-1": 191, "symmetry": "Au (∥ b)", "relative_intensity": 3, "raman_active": false, "kinetic_energy": "S 88%"}, {"frequency_cm-1": 192, "symmetry": "Bg", "relative_intensity": null, "raman_active": true, "kinetic_energy": "S 78%, Si 22%"}, {"frequency_cm-1": 193, "symmetry": "Ag", "relative_intensity": null, "raman_active": true, "kinetic_energy": "S 77%, Si 23%"}, {"frequency_cm-1": 203, "symmetry": "Bg", "relative_intensity": null, "raman_active": true, "kinetic_energy": "S 73%, Si 27%"}, {"frequency_cm-1": 216, "symmetry": "Bu (⊥ b)", "relative_intensity": 3, "raman_active": false, "kinetic_energy": "S 80%, Si 20%"}, {"frequency_cm-1": 222, "symmetry": "Bu (⊥ b)", "relative_intensity": 4, "raman_active": false, "kinetic_energy": "S 78%, Si 22%"}, {"frequency_cm-1": 225, "symmetry": "Au (∥ b)", "relative_intensity": 0, "raman_active": false, "kinetic_energy": "S 79%, Si 21%"}, {"frequency_cm-1": 228, "symmetry": "Au (∥ b)", "relative_intensity": 0, "raman_active": false, "kinetic_energy": "S 72%, Si 28%"}, {"frequency_cm-1": 229, "symmetry": "Bg", "relative_intensity": null, "raman_active": true, "kinetic_energy": "S 81%, Si 19%"}, {"frequency_cm-1": 237, "symmetry": "Ag", "relative_intensity": null, "raman_active": true, "kinetic_energy": "S 68%, Si 32%"}, {"frequency_cm-1": 245, "symmetry": "Ag", "relative_intensity": null, "raman_active": true, "kinetic_energy": "S 69%, Si 31%"}, {"frequency_cm-1": 245, "symmetry": "Bu (⊥ b)", "relative_intensity": 0, "raman_active": false, "kinetic_energy": "S 69%, Si 31%"}, {"frequency_cm-1": 248, "symmetry": "Au (∥ b)", "relative_intensity": 0, "raman_active": false, "kinetic_energy": "S 74%, Si 26%"}, {"frequency_cm-1": 251, "symmetry": "Bg", "relative_intensity": null, "raman_active": true, "kinetic_energy": "S 63%, Si 37%"}, {"frequency_cm-1": 270, "symmetry": "Ag", "relative_intensity": null, "raman_active": true, "kinetic_energy": "S 75%, Si 25%"}, {"frequency_cm-1": 272, "symmetry": "Au (∥ b)", "relative_intensity": 0, "raman_active": false, "kinetic_energy": "S 76%, Si 24%"}, {"frequency_cm-1": 274, "symmetry": "Bg", "relative_intensity": null, "raman_active": true, "kinetic_energy": "S 68%, Si 32%"}, {"frequency_cm-1": 290, "symmetry": "Bu (⊥ b)", "relative_intensity": 0, "raman_active": false, "kinetic_energy": "S 72%, Si 28%"}, {"frequency_cm-1": 293, "symmetry": "Ag", "relative_intensity": null, "raman_active": true, "kinetic_energy": "S 79%, Si 21%"}, {"frequency_cm-1": 300, "symmetry": "Bg", "relative_intensity": null, "raman_active": true, "kinetic_energy": "S 79%, Si 21%"}, {"frequency_cm-1": 347, "symmetry": "Bu (⊥ b)", "relative_intensity": 0, "raman_active": false, "kinetic_energy": "S 99%"}, {"frequency_cm-1": 358, "symmetry": "Au (∥ b)", "relative_intensity": 0, "raman_active": false, "kinetic_energy": "S 95%"}, {"frequency_cm-1": 359, "symmetry": "Bg", "relative_intensity": null, "raman_active": true, "kinetic_energy": "S 97%"}, {"frequency_cm-1": 378, "symmetry": "Ag", "relative_intensity": null, "raman_active": true, "kinetic_energy": "S 95%"}, {"frequency_cm-1": 379, "symmetry": "Bu (⊥ b)", "relative_intensity": 4, "raman_active": false, "kinetic_energy": "S 96%"}, {"frequency_cm-1": 386, "symmetry": "Au (∥ b)", "relative_intensity": 5, "raman_active": false, "kinetic_energy": "S 96%"}, {"frequency_cm-1": 399, "symmetry": "Ag", "relative_intensity": null, "raman_active": true, "kinetic_energy": "S 90%"}, {"frequency_cm-1": 402, "symmetry": "Bg", "relative_intensity": null, "raman_active": true, "kinetic_energy": "S 91%"}, {"frequency_cm-1": 406, "symmetry": "Au (∥ b)", "relative_intensity": 0, "raman_active": false, "kinetic_energy": "S 92%"}, {"frequency_cm-1": 415, "symmetry": "Bu (⊥ b)", "relative_intensity": 1, "raman_active": false, "kinetic_energy": "S 95%"}, {"frequency_cm-1": 415, "symmetry": "Ag", "relative_intensity": null, "raman_active": true, "kinetic_energy": "S 96%"}, {"frequency_cm-1": 420, "symmetry": "Bg", "relative_intensity": null, "raman_active": true, "kinetic_energy": "S 97%", "motion": "stretches Si–S"}, {"frequency_cm-1": 435, "symmetry": "Ag", "relative_intensity": null, "raman_active": true, "kinetic_energy": "Si 55%, S 45%", "motion": "stretches Si–S"}, {"frequency_cm-1": 437, "symmetry": "Bg", "relative_intensity": null, "raman_active": true, "kinetic_energy": "Si 57%, S 43%", "motion": "stretches Si–S"}, {"frequency_cm-1": 440, "symmetry": "Au (∥ b)", "relative_intensity": 1, "raman_active": false, "kinetic_energy": "Si 56%, S 44%", "motion": "stretches Si–S"}, {"frequency_cm-1": 442, "symmetry": "Bu (⊥ b)", "relative_intensity": 1, "raman_active": false, "kinetic_energy": "Si 58%, S 42%", "motion": "stretches Si–S"}, {"frequency_cm-1": 444, "symmetry": "Ag", "relative_intensity": null, "raman_active": true, "kinetic_energy": "Si 59%, S 41%", "motion": "stretches Si–S"}, {"frequency_cm-1": 445, "symmetry": "Bg", "relative_intensity": null, "raman_active": true, "kinetic_energy": "Si 60%, S 40%", "motion": "stretches Si–S"}, {"frequency_cm-1": 462, "symmetry": "Bu (⊥ b)", "relative_intensity": 100, "raman_active": false, "kinetic_energy": "Si 54%, S 46%", "motion": "stretches Si–S"}, {"frequency_cm-1": 464, "symmetry": "Au (∥ b)", "relative_intensity": 43, "raman_active": false, "kinetic_energy": "Si 56%, S 44%", "motion": "stretches Si–S"}, {"frequency_cm-1": 466, "symmetry": "Ag", "relative_intensity": null, "raman_active": true, "kinetic_energy": "Si 51%, S 49%", "motion": "stretches Si–S"}, {"frequency_cm-1": 468, "symmetry": "Au (∥ b)", "relative_intensity": 64, "raman_active": false, "kinetic_energy": "Si 56%, S 44%", "motion": "stretches Si–S"}, {"frequency_cm-1": 468, "symmetry": "Bu (⊥ b)", "relative_intensity": 77, "raman_active": false, "kinetic_energy": "Si 53%, S 47%", "motion": "stretches Si–S"}, {"frequency_cm-1": 469, "symmetry": "Bg", "relative_intensity": null, "raman_active": true, "kinetic_energy": "Si 52%, S 48%", "motion": "stretches Si–S"}, {"frequency_cm-1": 471, "symmetry": "Ag", "relative_intensity": null, "raman_active": true, "kinetic_energy": "Si 56%, S 44%", "motion": "stretches Si–S"}, {"frequency_cm-1": 517, "symmetry": "Au (∥ b)", "relative_intensity": 2, "raman_active": false, "kinetic_energy": "Si 65%, S 35%", "motion": "stretches Si–S"}, {"frequency_cm-1": 518, "symmetry": "Ag", "relative_intensity": null, "raman_active": true, "kinetic_energy": "Si 64%, S 36%", "motion": "stretches Si–S"}, {"frequency_cm-1": 521, "symmetry": "Bg", "relative_intensity": null, "raman_active": true, "kinetic_energy": "Si 59%, S 41%", "motion": "stretches Si–S"}, {"frequency_cm-1": 524, "symmetry": "Bu (⊥ b)", "relative_intensity": 2, "raman_active": false, "kinetic_energy": "Si 65%, S 35%", "motion": "stretches Si–S"}, {"frequency_cm-1": 525, "symmetry": "Au (∥ b)", "relative_intensity": 1, "raman_active": false, "kinetic_energy": "Si 61%, S 39%", "motion": "stretches Si–S"}, {"frequency_cm-1": 533, "symmetry": "Bu (⊥ b)", "relative_intensity": 0, "raman_active": false, "kinetic_energy": "Si 68%, S 32%", "motion": "stretches Si–S"}, {"frequency_cm-1": 537, "symmetry": "Bg", "relative_intensity": null, "raman_active": true, "kinetic_energy": "Si 67%, S 33%", "motion": "stretches Si–S"}, {"frequency_cm-1": 537, "symmetry": "Au (∥ b)", "relative_intensity": 0, "raman_active": false, "kinetic_energy": "Si 68%, S 32%", "motion": "stretches Si–S"}, {"frequency_cm-1": 538, "symmetry": "Bu (⊥ b)", "relative_intensity": 9, "raman_active": false, "kinetic_energy": "Si 67%, S 33%", "motion": "stretches Si–S"}, {"frequency_cm-1": 544, "symmetry": "Bg", "relative_intensity": null, "raman_active": true, "kinetic_energy": "Si 68%, S 32%", "motion": "stretches Si–S"}, {"frequency_cm-1": 545, "symmetry": "Ag", "relative_intensity": null, "raman_active": true, "kinetic_energy": "Si 68%, S 32%", "motion": "stretches Si–S"}, {"frequency_cm-1": 566, "symmetry": "Ag", "relative_intensity": null, "raman_active": true, "kinetic_energy": "Si 65%, S 35%", "motion": "stretches Si–S"}, {"frequency_cm-1": 567, "symmetry": "Bg", "relative_intensity": null, "raman_active": true, "kinetic_energy": "Si 63%, S 37%", "motion": "stretches Si–S"}, {"frequency_cm-1": 574, "symmetry": "Bu (⊥ b)", "relative_intensity": 0, "raman_active": false, "kinetic_energy": "Si 66%, S 34%", "motion": "stretches Si–S"}, {"frequency_cm-1": 576, "symmetry": "Au (∥ b)", "relative_intensity": 0, "raman_active": false, "kinetic_energy": "Si 67%, S 33%", "motion": "stretches Si–S"}, {"frequency_cm-1": 579, "symmetry": "Bg", "relative_intensity": null, "raman_active": true, "kinetic_energy": "Si 69%, S 31%", "motion": "stretches Si–S"}, {"frequency_cm-1": 583, "symmetry": "Ag", "relative_intensity": null, "raman_active": true, "kinetic_energy": "Si 68%, S 32%", "motion": "stretches Si–S"}, {"frequency_cm-1": 588, "symmetry": "Bu (⊥ b)", "relative_intensity": 4, "raman_active": false, "kinetic_energy": "Si 60%, S 40%", "motion": "stretches Si–S"}, {"frequency_cm-1": 588, "symmetry": "Au (∥ b)", "relative_intensity": 0, "raman_active": false, "kinetic_energy": "Si 59%, S 41%", "motion": "stretches Si–S"}, {"frequency_cm-1": 599, "symmetry": "Ag", "relative_intensity": null, "raman_active": true, "kinetic_energy": "Si 63%, S 37%", "motion": "stretches Si–S"}, {"frequency_cm-1": 607, "symmetry": "Bg", "relative_intensity": null, "raman_active": true, "kinetic_energy": "Si 62%, S 38%", "motion": "stretches Si–S"}, {"frequency_cm-1": 610, "symmetry": "Au (∥ b)", "relative_intensity": 14, "raman_active": false, "kinetic_energy": "Si 64%, S 36%", "motion": "stretches Si–S"}, {"frequency_cm-1": 615, "symmetry": "Bu (⊥ b)", "relative_intensity": 16, "raman_active": false, "kinetic_energy": "Si 64%, S 36%", "motion": "stretches Si–S"}]}, "structure": {"cell": {"a": 7.39, "b": 7.52, "c": 15.081, "beta": 101.89}, "sites": [["Si", "4e", 0.0591, 0.1406, 0.3365], ["Si", "4e", 0.1966, 0.1294, 0.6645], ["Si", "4e", 0.3653, 0.1295, 0.0009], ["S", "4e", 0.0863, 0.611, 0.9036], ["S", "4e", 0.0894, 0.1276, 0.921], ["S", "4e", 0.2242, 0.6228, 0.2308], ["S", "4e", 0.2554, 0.1409, 0.2495], ["S", "4e", 0.4054, 0.1372, 0.5843], ["S", "4e", 0.4143, 0.6184, 0.5713]], "relaxed_in": "r²SCAN", "starting_structure": "a calculated one from the Materials Project"}, "ground_state": {"method": "r²SCAN", "program": "dft", "energy_above_hull_meV_per_atom": 18, "magnetic_order": "none"}, "notes_on_the_results": {"notes": ["The Born charges, as means over directions and each element's atoms, are 2.54 for Si and −1.27 for S. A line's dipole needn't follow from the mean Born charges, since their principal values run from 1.05 to 4.00 for Si and from −2.71 to −0.50 for S.", "The remaining notes are on the crystal's structure and ground state.", "The crystal lies 18 meV per atom above another structure of this formula, one built by analogy with a form of GeS₂, in space group P2_1/c too, whose strongest bonds, judged by their lengths, form layers.", "Another structure of this formula, a measured one (COD 1010272) in space group Ibam, whose strongest bonds, judged by their lengths, form chains, lies 16 meV per atom below the crystal."]}, "run_times": {"this_property": ["r²SCAN DFPT Γ-point phonons, permittivity and Born charges with their ground state (36 atoms, 12 k-points, further k-points of its own for the field's response): 2.0 min on 16 vCPUs (AMD EPYC)."]}}